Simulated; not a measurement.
{"formula": "Cu3Zn", "space_group": "Pmmn", "property": "electric field gradients and quadrupole couplings", "method": {"name": "r²SCAN", "program": "dft", "known_error": "In our tests on 74 crystals, 83 quadrupole couplings of various elements lay typically 10% from the measured ones, and within 25% four times in five, though small ones can be far off."}, "notes": ["The gradients are for atoms at rest. Vzz is the tensor's principal value of largest size. A coupling is the size of eQVzz/h, for the isotope's tabulated quadrupole moment Q (Stone, IAEA, INDC(NDS)-0833, 2021). A site's number counts its element's sites in the structure's order."], "caution": "Some of these results are doubtful; see the notes after them.", "values": {"sites": {"Cu1": {"Vzz_1e21_V_per_m2": 0.75, "asymmetry": 0.92, "Vzz_axis": "along b (towards a neighbouring Zn)", "isotope": "63Cu", "quadrupole_coupling_size_MHz": 3.98, "highest_NQR_line_MHz": 2.26}, "Cu2": {"Vzz_1e21_V_per_m2": 0.58, "asymmetry": 0.76, "Vzz_axis": "along its bonds to Cu and Zn", "isotope": "63Cu", "quadrupole_coupling_size_MHz": 3.09, "highest_NQR_line_MHz": 1.69}, "Zn": {"Vzz_1e21_V_per_m2": null}}}, "structure": {"origin_choice": 2, "cell": {"a": 4.191, "b": 5.126, "c": 4.427}, "sites": [["Cu", "2a", 0.25, 0.25, 0.1712], ["Cu", "4e", 0.25, 0, 0.6666], ["Zn", "2b", 0.25, 0.75, 0.1672]], "relaxed_in": "r²SCAN", "starting_structure": "a calculated one from the Alexandria database"}, "ground_state": {"method": "r²SCAN", "program": "dft", "energy_above_hull_meV_per_atom": 0, "magnetic_order": "none"}, "notes_on_the_results": {"notes": ["In 10²¹ V/m², Vzz comes out as +0.1 (asymmetry 0.84) at Zn. That isn't given as a value, since it changes much with the k-points.", "At Cu1, a coarser mesh of k-points changes the gradient by 10%.", "At Cu2, a coarser mesh of k-points changes the gradient by 14%.", "By Löwdin's projections, Cu1's d orbitals hold 9.81 electrons, and dxy + dx²−y² − (dxz + dyz)/2 − dz² is 0.00, with z along the axis of Vzz; Cu2's d orbitals hold 9.81 electrons, and dxy + dx²−y² − (dxz + dyz)/2 − dz² is 0.00, with z along the axis of Vzz. These counts move charge from anions to cations, so they compare only between sites with like neighbours, and to about 0.03 electron. A positive imbalance makes Vzz more positive, but uneven p orbitals, which aren't counted, often outweigh it.", "Where the asymmetry is near 1, Vzz's sign and axis say little."]}, "run_times": {"this_property": ["r²SCAN single point with electric field gradients, 2 runs (8 atoms): 23 s (1,980 k-points) and 41 s (4,004 k-points) on 16 vCPUs (Intel Xeon).", "r²SCAN single point (8 atoms, 896 k-points): 62 s on 4 vCPUs (Intel Xeon).", "Together these used 21 vCPU-minutes."]}}